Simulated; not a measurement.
{"formula": "La3Mg7Ag4", "space_group": "C2/m", "property": "optical response and colour of a metal", "method": {"name": "r²SCAN", "program": "dft", "known_error": "In our tests on 21 metals, its reflectance near 633 nm missed the measured one by 4 percentage points in the median, but by 19 to 28 in copper, TiN and AuAl₂, and in an earlier test by 38 in VN."}, "notes": ["The spectrum is that of independent particles, without local fields or spin–orbit coupling. The free electrons' damping isn't calculated, but taken as 0.1 eV. The transitions between bands are smeared by 0.1 eV, and their lifetimes, which would smooth peaks and dips, are left out.", "A reflectance is a flat surface's at normal incidence, and the colour is that of its mirror reflection in daylight. They and ε are means over polarisations. The film is free-standing and has that mean ε, and the sunlight is AM1.5G. The sphere is far smaller than the wavelength, and a value for a range is a mean over photon energy.", "r²SCAN puts the filled d bands of Ag too high, so any transitions from them begin too low, in a true metal by some tenths of an eV. r²SCAN misplaces the f levels of La, so the transitions from or to them are unreliable.", "The lowest plasmon is taken as the first energy at which ε₁ rises through zero with an ε₂ under 2, or under 5 if that zero is sharp. The strongest peak of energy loss can lie far higher. Over 8 eV ε₁ often grazes zero, so the plasmon can be many eV wide, and another zero could have counted. Its energy hasn't been tested against measurement."], "values": {"unscreened_plasma_energy_of_free_electrons_eV": 2.97, "least_unscreened_plasma_energy_over_polarisations_eV": 2.38, "polarisation_of_plasmon_and_onset": "in the direction in which the crystal conducts best", "lowest_plasmon_eV": 10.41, "interband_onset_eV": null, "reflectance_percent": {"450 nm": 59, "550 nm": 66, "633 nm": 69, "650 nm": 69}, "permittivity_at_633_nm": {"ε1": -12, "ε2": 14}, "interband_ε2": {"0.5 eV": 96, "0.75 eV": 60, "1 eV": 45, "1.25 eV": 31, "1.5 eV": 23, "2 eV": 13, "3 eV": 5.5, "5 eV": 4.4}, "plasmonic_quality_−ε1/ε2_at_633_nm": 0.9, "colour_CIELAB": {"L*": 85, "a*": -1, "b*": 7, "C*": 7}, "sunlight_absorbed_by_an_opaque_piece_percent": 31, "daylight_through_a_10_nm_film_percent": 34, "width_of_hyperbolic_range_eV": 0.0, "absorption_of_a_small_sphere_in_water_um2_per_um3": {"400 to 700 nm": 28, "700 to 1350 nm": 4.4}, "mean_interband_ε2_from_800_to_2500_nm": 47}, "structure": {"cell": {"a": 16.678, "b": 4.782, "c": 10.24, "beta": 123.24}, "sites": [["La", "2a", 0, 0, 0], ["La", "4i", 0.3041, 0, 0.2942], ["Mg", "2c", 0, 0, 0.5], ["Mg", "4i", 0.1582, 0, 0.4272], ["Mg", "4i", 0.323, 0, 0.9826], ["Mg", "4i", 0.4909, 0, 0.6948], ["Ag", "4i", 0.1166, 0, 0.8328], ["Ag", "4i", 0.3372, 0, 0.723]], "relaxed_in": "r²SCAN", "starting_structure": "a calculated one from the Alexandria database"}, "ground_state": {"method": "r²SCAN", "program": "dft", "energy_above_hull_meV_per_atom": 26, "magnetic_order": "none"}, "notes_on_the_results": {"notes": ["The free electrons' plasma energy is 2.97 eV (3.6 along b, 2.8 nearly perpendicular to the bc plane and 2.4 at 9° from c). The plasmon is given for light polarised in the direction in which the crystal conducts best. That polarisation's ε₁ first rises through zero at 3.05 eV, but with an ε₂ of 5.4 that is too damped to count as a plasmon. The lowest zero that is sharp, or has little loss, is the plasmon at 10.41 eV.", "Up to 8 eV, the mean ε₂ of the transitions between bands has a local peak of 7.2 at 3.9 eV. For light polarised in the direction in which the crystal conducts best, the ε₂ of the transitions between bands is already over 1 at 0.3 eV, the lowest energy that is looked at, so no onset is given. A clear window, in which it stays under 1 just above the plasmon, is looked for only where the plasmon lies under 5 eV.", "At 633 nm, depending on the polarisation, the reflectance runs from 67 to 73%, a contrast of 7 points by the unrounded values.", "The absorption of a small sphere of it in water has no strong, clear peak between 0.5 and 5 eV, but rises to 109 μm² per μm³ by 5 eV. The sphere's plasmon needs ε₁ near −3.5 and a small ε₂.", "From 3.06 eV to 3.71 eV, ε₁ is negative for one polarisation and positive for another, and that is the widest of several such stretches. But to count as hyperbolic it has to be larger in size than ε₂ in both, and no such range is 0.05 eV wide. Within that stretch it comes nearest at 3.20 eV, where ε is −5.7 + 5.1i at 12° from a and 0.39 + 6.4i along b."]}, "run_times": {"this_property": ["r²SCAN single point with independent-particle optics (14 atoms, 200 k-points, 100-point k-mesh for the optics, 223 bands, k·p interpolation between the k-points): 64 s on 16 vCPUs (AMD EPYC)."]}}